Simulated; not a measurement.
{"formula": "SrAuScSe3", "space_group": "Cmcm", "property": "Bader charges", "method": {"name": "r²SCAN, with Bader's analysis of the density", "program": "our DFT code", "known_error": "In our tests on over 100 crystals, our DFT code's and VASP's mean charges of an element differed by 0.01 e in the median, and by about 0.3 e at most, in perchlorates, where our DFT code's match a calculation with all the electrons."}, "notes": ["A Bader charge is not an oxidation state: in a salt it's usually smaller, and in an alloy it also counts how the atoms share the space.", "Our own script averages the atoms' charges, and gives any maximum of the density on a bond between two like atoms of a non-metal or metalloid to those atoms.", "The values leave out spin–orbit coupling.", "The remaining notes are on the crystal's structure and ground state.", "The gap in r²SCAN is typically 20 to 30% too narrow, by our tests."], "structure": {"cell": {"a": 4.047, "b": 13.608, "c": 10.474}, "sites": [["Sr", "4c", 0, 0.2427, 0.25], ["Au", "4c", 0, 0.5415, 0.25], ["Sc", "4a", 0, 0, 0], ["Se", "4c", 0, 0.9155, 0.25], ["Se", "8f", 0, 0.3633, 0.5421]], "relaxed_in": "r²SCAN", "starting_structure": "a calculated one from the Open Quantum Materials Database"}, "values": {"mean_charges_e": {"Sr": 1.53, "Au": -0.24, "Sc": 1.82, "Se": -1.04}, "mean_basin_volumes_Å3": {"Sr": 19.2, "Au": 22.8, "Sc": 11.2, "Se": 30.3}}, "ground_state": {"method": "r²SCAN", "program": "our DFT code", "energy_above_hull_meV_per_atom": 109, "magnetic_order": "none"}, "run_times": {"this_property": ["Our DFT code, r²SCAN single point with Bader charges (12 atoms, 144 k-points): 20 s on 4 vCPUs (AMD EPYC)."]}}